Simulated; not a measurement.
{"formula": "MnNi5S", "space_group": "P4/mmm", "property": "orbital make-up of the electronic states", "method": {"name": "r²SCAN, with Löwdin's projections of the states", "program": "our DFT code", "known_error": "In our tests on 61 crystals, our DFT code and VASP agreed within 0.05 eV on a centre and 1 point on a share nine times in ten, but another choice of orbitals often changes a share by 10 to 60% of itself, and typically moves a centre by 0.1 eV, or by 0.3 for an early metal's d and 0.7 for a metal's p."}, "notes": ["Our DFT code projects the states on free atoms' orbitals, made orthogonal by Löwdin's method, and our own script averages over energy, so counts and shares are approximate.", "A shell's centre is the mean energy of the middle 80% of its filled states, over all its element's atoms, and its marks are the means around their 10% and 90% points. Its count includes its share of the bonds, so a formally empty shell has one too.", "Energies are from the Fermi level, and states are counted down to −12 eV, or −17 for S 3p. A shell may have gaps between its marks, so its centre is a mean and needn't be a level. Weight in a distant band can pull a mark far out, and the centre too.", "Densities of states are of both spins, and are converged to about 5%, except beside narrow peaks and in dips. Those at the Fermi level are averaged over about 0.1 eV, so beside a steep edge they take in its tail.", "The rest of the states lies in shells that aren't named, such as most elements' outer s, or in no orbital, as between the atoms. Most metals' empty p shells aren't projected on, so their neighbours' counts and shares take in part of that weight.", "The remaining notes are on the crystal's structure and ground state.", "r²SCAN can give a metal moments that are too large, or that the real one lacks, and can choose the wrong order."], "structure": {"cell": {"a": 3.571, "c": 6.308}, "sites": [["Mn", "1a", 0, 0, 0], ["Ni", "1c", 0.5, 0.5, 0], ["Ni", "4i", 0, 0.5, 0.2882], ["S", "1d", 0.5, 0.5, 0.5]], "relaxed_in": "r²SCAN", "starting_structure": "a calculated one from the Alexandria database"}, "values": {"filled_shells": {"Mn 3d": {"electrons_per_atom": 5.6, "centre_eV": -2.74, "lower_mark_eV": -4.4, "upper_mark_eV": -0.8}, "Ni 3d": {"electrons_per_atom": 8.9, "centre_eV": -2.2, "lower_mark_eV": -4.0, "upper_mark_eV": -0.9}, "S 3p": {"electrons_per_atom": 4.6, "centre_eV": -7.26, "lower_mark_eV": -8.6, "upper_mark_eV": -3.0}}, "states_at_the_fermi_level_per_eV_per_atom": 0.4, "mean_states_per_eV_per_atom_in_ranges_from_the_fermi_level": {"−1.5 to 0 eV": 1.53, "−0.3 to 0 eV": 0.46, "0 to 0.3 eV": 0.52, "0 to 1.5 eV": 0.47}, "shares_at_the_fermi_level_percent": {"Ni 3d": 80, "S 3p": 8, "Mn 3d": 3, "the rest": 9}, "states_at_the_fermi_level_per_eV_per_atom_of_its_element": {"Mn 3d": 0.074, "Ni 3d": 0.45, "S 3p": 0.22}}, "ground_state": {"method": "r²SCAN", "program": "our DFT code", "energy_above_hull_meV_per_atom": 100, "magnetic_order": "antiferromagnetic"}, "notes_on_the_results": {"notes": ["Within 1.5 eV of the Fermi level the density of states, per eV and atom and averaged over about 0.1 eV, is highest (2.68) at −1.10 eV. Within 1.5 eV of the Fermi level it is lowest (0.38) at +1.20 eV."]}, "run_times": {"this_property": ["Our DFT code, r²SCAN single point with density of states (14 atoms, 300 k-points, 1,944-point k-mesh for the density of states, spin-polarised): 30 s on 16 vCPUs (AMD EPYC)."]}}